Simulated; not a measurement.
{"material": "amorphous SiO₂/largely crystalline HfO₂ with an oxide layer of 50% Ta and 50% Tl", "family": "dipole layers between amorphous silica and largely crystalline hafnia", "design": {"dopant": "Tl", "codopant": "Ta", "share": 50}, "added_cations_1e14_per_cm2": {"Ta": 3.63, "Tl": 3.63}, "method": "Learned potentials made this structure. NEP89 quenched the two films, and PET-MAD relaxed them, and then, with every mass set to 25 u, melted the middle of the stack at 5000 K, held it at 3200 K for 4.5 ps, cooled it to 1400 K in 9 ps and then to 100 K, and relaxed it. r²SCAN at 500 eV (PAW, Γ point, dipole correction) then relaxed it for up to 12 steps, towards 0.12 eV/Å. Atoms tagged 0 stayed where the potentials put them, and those tagged 2 moved as one body. The undoped stacks' and crystalline oxides' values were calculated beforehand in the DFT code, with the same PAW files. A threshold shift is the vacuum step of a blank, which is the same stack with a layer of HfO₂, less this stack's.", "check_against_measurements": "This method missed its check: for six elements, differences between mean shifts were 0.32 V off, where 0.25 was allowed and predicting no change gives 0.44. That supports a large change's direction, and not its size. The other quantities are unchecked. No measured shift was compared for Tl.", "limits": "There is no silicon channel, gate metal or fixed charge, and the layer was put at the interface by hand. The potentials have no explicit long-range electrostatics. PET-MAD's energies favour large dipoles more than r²SCAN's do, so it probably exaggerates differences between layers. The slab's free faces can set its gap. The melt's height is fixed by an assumed volume for each oxide, which the added thickness mostly repeats.", "note": "This is one small glass. Its step scatters from glass to glass by 0.6 to 1.2 V, depending on the layer, so only the mean of many is a prediction. A state's shares are as the DFT code divides it among the atoms, and another division would give other shares.", "zero_of_the_shifts": "The blank only adds HfO₂ to HfO₂, which should shift nothing, yet its vacuum step lies 0.26 ± 0.05 V from that of the stack with no layer, for an unknown cause. So the zero of these shifts is unsure by about that much, and those from the blank were mostly more negative than the measured ones.", "threshold_shift_of_all_cells_V": {"mean": -0.627, "standard_error": 0.073, "cells": 128, "mean_from_the_stack_with_no_layer": -0.362}, "r2SCAN": {"vacuum_step_hafnia_less_silica_eV": -1.637, "slab_gap_eV": 3.768, "highest_filled_state_shares": {"O": 0.96, "Si": 0.04, "Hf": 0.0, "Tl": 0.0, "Ta": 0.0}, "lowest_empty_state_shares": {"O": 0.3, "Si": 0.02, "Hf": 0.02, "Tl": 0.64, "Ta": 0.03}, "threshold_shift_V": 0.175, "largest_force_left_eV_per_angstrom": 0.117, "dopants": {"Ta": {"effective_coordination_number": 4.83, "oxygen_bond_angstrom": 1.923, "share_of_its_oxygens_on_Si": 0.26, "share_of_its_oxygens_on_Hf": 0.58}, "Tl": {"effective_coordination_number": 4.51, "oxygen_bond_angstrom": 2.756, "share_of_its_oxygens_on_Si": 0.55, "share_of_its_oxygens_on_Hf": 0.35}}, "Si_O_Si_bridges": 45, "oxygens_on_one_Si": 7, "O_O_bonds": 0}, "structure_from_the_learned_potentials": {"cell_angstrom": [10.5, 10.5, 30.0], "elements": "O Si O O O O O O O O O O O Si Si Si O O Si Si O O O O Si Si O Si Si O Si O Si O O O O Si O Si Si O O O Si O O O O O Si O O O O O O O Si O Si O Si O O Si Si Si Si O O O Hf O O Hf Hf O O O O O O O O O O O O Hf O O O Hf O Hf O O O O O O Hf O Hf O O Hf Hf Hf O O Hf O O O Hf Hf O O O O Hf O Hf Hf O Hf O Hf O Hf O O Hf Hf O O O Hf O O O Hf O Tl O O O Ta O O O Tl Ta O O Tl O Ta O O Tl Ta", "tags": "01100111000100001100110111110001100100111000001010010110000111100011001111121122222111212221111211212221112211212222112211212122112221122211121211111111111111111111", "positions_angstrom": [[9.02, 7.674, 6.308], [8.813, 8.625, 12.433], [3.164, 7.968, 10.903], [6.569, 7.898, 8.918], [5.704, 0.952, 7.959], [2.546, 9.68, 12.851], [8.603, 7.323, 13.376], [2.105, 2.116, 9.73], [7.184, 9.766, 6.37], [5.627, 4.313, 5.742], [6.888, 3.154, 7.626], [1.474, 3.908, 11.623], [9.786, 10.264, 6.267], [10.114, 6.482, 6.646], [3.222, 9.884, 6.588], [6.782, 3.162, 5.998], [10.258, 9.209, 12.775], [0.452, 6.447, 14.528], [4.653, 4.762, 7.007], [9.652, 3.538, 6.282], [5.66, 6.162, 10.61], [1.246, 9.242, 9.748], [3.261, 10.345, 8.14], [5.706, 2.519, 10.016], [4.733, 5.175, 11.459], [1.818, 7.74, 9.995], [3.196, 0.126, 10.517], [9.564, 6.106, 13.863], [9.175, 4.836, 8.904], [6.327, 1.685, 5.508], [5.993, 0.391, 6.435], [6.975, 10.149, 10.297], [3.474, 9.43, 11.538], [0.166, 2.249, 6.141], [3.303, 5.57, 6.583], [9.909, 5.15, 12.607], [5.41, 5.811, 7.973], [2.508, 6.942, 7.0], [5.039, 9.454, 12.014], [5.309, 2.508, 11.588], [7.713, 8.858, 9.605], [2.224, 7.022, 8.592], [3.272, 8.268, 6.507], [9.987, 6.098, 8.238], [8.67, 9.215, 6.798], [1.891, 0.118, 5.966], [8.556, 8.211, 10.854], [4.352, 3.371, 7.844], [6.198, 1.328, 12.256], [10.084, 5.055, 5.835], [0.534, 0.724, 6.67], [9.911, 4.383, 10.24], [1.067, 7.062, 6.288], [3.713, 2.341, 11.861], [5.694, 3.993, 12.113], [8.748, 9.251, 8.42], [8.274, 3.358, 5.426], [9.363, 3.619, 7.865], [5.638, 2.512, 8.432], [3.65, 4.451, 10.457], [6.414, 10.256, 11.833], [4.056, 5.993, 12.652], [0.397, 5.102, 11.319], [4.597, 10.316, 5.868], [0.81, 0.624, 8.299], [6.348, 6.304, 9.173], [2.695, 3.145, 10.845], [4.245, 6.218, 14.237], [2.168, 0.381, 9.189], [7.698, 5.417, 9.168], [7.616, 9.71, 12.787], [0.948, 6.554, 10.83], [1.555, 7.064, 16.028], [0.04, 5.96, 20.228], [7.139, 9.209, 20.752], [1.978, 0.792, 24.141], [1.96, 10.302, 20.434], [2.436, 6.533, 19.612], [3.727, 7.191, 24.573], [3.727, 9.998, 24.513], [7.226, 10.0, 24.521], [7.229, 1.941, 24.572], [3.728, 4.749, 24.519], [8.752, 0.93, 19.197], [7.198, 3.625, 20.955], [3.741, 3.843, 20.892], [8.968, 4.795, 22.565], [0.799, 9.059, 15.575], [8.976, 7.517, 22.757], [8.977, 0.795, 24.143], [5.476, 10.043, 22.56], [3.605, 1.027, 20.856], [3.208, 7.248, 14.84], [5.238, 10.27, 20.41], [0.434, 8.773, 20.997], [1.978, 6.043, 24.146], [0.094, 6.839, 17.373], [5.187, 6.762, 20.088], [8.966, 10.044, 22.559], [6.254, 4.602, 16.496], [7.225, 4.751, 24.527], [5.476, 4.795, 22.564], [5.479, 0.794, 24.145], [2.412, 5.329, 16.853], [5.639, 4.834, 20.436], [3.603, 8.906, 20.657], [3.727, 1.939, 24.571], [0.228, 3.38, 23.045], [10.43, 2.175, 19.063], [1.789, 4.747, 20.444], [1.975, 4.791, 22.563], [9.16, 3.642, 18.735], [3.729, 8.629, 23.042], [1.978, 2.264, 22.754], [5.478, 7.516, 22.76], [1.975, 10.04, 22.558], [1.592, 10.422, 17.077], [0.501, 7.59, 19.064], [0.225, 9.999, 24.511], [0.228, 7.191, 24.571], [0.148, 3.546, 20.965], [0.339, 0.937, 20.689], [0.228, 8.628, 23.041], [1.851, 3.235, 19.134], [7.228, 3.384, 23.048], [9.26, 9.964, 20.365], [7.229, 7.193, 24.574], [3.728, 3.38, 23.045], [4.618, 6.52, 17.512], [8.951, 4.671, 20.388], [0.229, 1.94, 24.57], [8.976, 6.045, 24.148], [5.48, 2.267, 22.759], [7.459, 5.911, 19.843], [7.055, 7.72, 19.148], [5.479, 6.044, 24.149], [8.978, 2.268, 22.757], [0.226, 4.749, 24.516], [7.352, 7.284, 17.173], [3.781, 2.331, 19.161], [2.794, 0.545, 18.582], [1.978, 7.514, 22.756], [5.588, 1.331, 19.264], [7.227, 8.634, 23.045], [3.682, 2.771, 17.066], [8.544, 2.285, 14.047], [0.571, 9.684, 18.79], [4.922, 4.118, 18.724], [2.449, 8.33, 17.692], [1.118, 10.155, 13.963], [8.978, 8.242, 19.268], [5.811, 6.708, 14.558], [8.566, 5.35, 14.931], [1.459, 3.054, 15.165], [3.903, 7.604, 18.816], [0.404, 1.491, 17.257], [5.362, 8.972, 18.74], [7.23, 1.86, 17.516], [0.193, 1.205, 13.555], [7.038, 6.068, 15.818], [4.159, 4.743, 14.937], [2.199, 0.614, 15.264], [10.016, 1.206, 10.693], [4.117, 4.565, 16.861]]}, "structure_after_r2SCAN": {"cell_angstrom": [10.5, 10.5, 30.0], "elements": "O Si O O O O O O O O O O O Si Si Si O O Si Si O O O O Si Si O Si Si O Si O Si O O O O Si O Si Si O O O Si O O O O O Si O O O O O O O Si O Si O Si O O Si Si Si Si O O O Hf O O Hf Hf O O O O O O O O O O O O Hf O O O Hf O Hf O O O O O O Hf O Hf O O Hf Hf Hf O O Hf O O O Hf Hf O O O O Hf O Hf Hf O Hf O Hf O Hf O O Hf Hf O O O Hf O O O Hf O Tl O O O Ta O O O Tl Ta O O Tl O Ta O O Tl Ta", "tags": "01100111000100001100110111110001100100111000001010010110000111100011001111121122222111212221111211212221112211212222112211212122112221122211121211111111111111111111", "positions_angstrom": [[9.02, 7.674, 6.308], [8.775, 8.599, 12.431], [3.131, 7.964, 10.913], [6.569, 7.898, 8.918], [5.704, 0.952, 7.959], [2.552, 9.678, 12.878], [8.517, 7.288, 13.348], [2.127, 2.118, 9.704], [7.184, 9.766, 6.37], [5.627, 4.313, 5.742], [6.888, 3.154, 7.626], [1.47, 3.906, 11.617], [9.786, 10.264, 6.267], [10.114, 6.482, 6.646], [3.222, 9.884, 6.588], [6.782, 3.162, 5.998], [10.228, 9.158, 12.78], [0.329, 6.44, 14.545], [4.653, 4.762, 7.007], [9.652, 3.538, 6.282], [5.656, 6.159, 10.612], [1.21, 9.229, 9.752], [3.261, 10.345, 8.14], [5.722, 2.532, 10.017], [4.712, 5.184, 11.462], [1.79, 7.728, 9.997], [3.158, 0.114, 10.53], [9.461, 6.062, 13.858], [9.175, 4.836, 8.904], [6.327, 1.685, 5.508], [5.993, 0.391, 6.435], [6.976, 10.154, 10.288], [3.454, 9.422, 11.547], [0.166, 2.249, 6.141], [3.303, 5.57, 6.583], [9.873, 5.118, 12.61], [5.41, 5.811, 7.973], [2.508, 6.942, 7.0], [5.03, 9.45, 11.992], [5.3, 2.518, 11.584], [7.707, 8.857, 9.601], [2.224, 7.022, 8.592], [3.272, 8.268, 6.507], [9.987, 6.098, 8.238], [8.67, 9.215, 6.798], [1.891, 0.118, 5.966], [8.543, 8.201, 10.847], [4.352, 3.371, 7.844], [6.185, 1.329, 12.246], [10.084, 5.055, 5.835], [0.534, 0.724, 6.67], [9.897, 4.372, 10.24], [1.067, 7.062, 6.288], [3.704, 2.342, 11.847], [5.667, 4.002, 12.129], [8.748, 9.251, 8.42], [8.274, 3.358, 5.426], [9.363, 3.619, 7.865], [5.638, 2.512, 8.432], [3.645, 4.452, 10.449], [6.402, 10.259, 11.821], [4.003, 5.999, 12.642], [0.376, 5.086, 11.324], [4.597, 10.316, 5.868], [0.81, 0.624, 8.299], [6.348, 6.304, 9.173], [2.687, 3.148, 10.828], [4.115, 6.247, 14.232], [2.168, 0.381, 9.189], [7.698, 5.417, 9.168], [7.596, 9.702, 12.779], [0.921, 6.538, 10.827], [1.391, 7.124, 16.03], [-0.286, 6.021, 20.21], [6.835, 9.29, 20.749], [1.652, 0.888, 24.15], [1.648, 10.39, 20.444], [2.125, 6.608, 19.639], [3.401, 7.287, 24.582], [3.401, 10.094, 24.522], [6.9, 10.096, 24.53], [6.903, 2.037, 24.58], [3.402, 4.845, 24.528], [8.465, 0.974, 19.148], [6.884, 3.714, 20.97], [3.422, 3.934, 20.895], [8.642, 4.891, 22.574], [0.637, 9.099, 15.54], [8.651, 7.612, 22.766], [8.651, 0.89, 24.152], [5.15, 10.139, 22.569], [3.29, 1.111, 20.869], [3.052, 7.27, 14.818], [4.936, 10.342, 20.416], [0.114, 8.861, 21.0], [1.652, 6.139, 24.154], [-0.109, 6.904, 17.344], [4.902, 6.862, 20.158], [8.641, 10.14, 22.568], [6.072, 4.715, 16.532], [6.9, 4.847, 24.536], [5.151, 4.891, 22.573], [5.153, 0.89, 24.154], [2.227, 5.391, 16.852], [5.336, 4.94, 20.462], [3.285, 8.987, 20.664], [3.402, 2.035, 24.58], [-0.097, 3.476, 23.054], [10.129, 2.24, 19.016], [1.463, 4.816, 20.45], [1.649, 4.887, 22.572], [8.852, 3.701, 18.721], [3.404, 8.725, 23.051], [1.653, 2.36, 22.763], [5.152, 7.612, 22.769], [1.649, 10.136, 22.567], [1.334, 10.476, 17.079], [0.184, 7.648, 19.062], [-0.1, 10.094, 24.52], [-0.097, 7.287, 24.58], [-0.173, 3.618, 20.967], [0.025, 1.02, 20.659], [-0.098, 8.724, 23.05], [1.544, 3.318, 19.126], [6.902, 3.48, 23.057], [8.943, 10.038, 20.358], [6.903, 7.288, 24.583], [3.403, 3.476, 23.054], [4.379, 6.58, 17.605], [8.629, 4.726, 20.377], [-0.096, 2.036, 24.579], [8.65, 6.141, 24.157], [5.154, 2.362, 22.768], [7.152, 5.968, 19.791], [6.761, 7.783, 19.106], [5.153, 6.14, 24.158], [8.652, 2.364, 22.766], [-0.099, 4.845, 24.525], [7.132, 7.373, 17.149], [3.485, 2.416, 19.183], [2.494, 0.635, 18.593], [1.652, 7.61, 22.765], [5.284, 1.401, 19.284], [6.901, 8.729, 23.054], [3.461, 2.852, 17.079], [8.55, 2.29, 14.067], [0.296, 9.729, 18.776], [4.672, 4.174, 18.76], [2.228, 8.416, 17.687], [1.078, 10.168, 13.931], [8.676, 8.307, 19.27], [5.672, 6.742, 14.58], [8.447, 5.321, 14.92], [1.379, 3.089, 15.167], [3.609, 7.677, 18.87], [0.121, 1.533, 17.216], [5.065, 9.046, 18.756], [6.889, 1.928, 17.488], [0.179, 1.195, 13.444], [6.928, 6.115, 15.806], [4.0, 4.783, 14.95], [2.072, 0.632, 15.302], [9.937, 1.025, 10.641], [3.936, 4.641, 16.882]]}, "run_times": ["melt and quench of 2 cells with the learned potential PET-MAD, 64 runs (164 atoms): 2,117 to 5,622 s each on 4 vCPUs (AMD EPYC, Intel Xeon).", "r²SCAN relaxation, 128 runs (164 atoms): 115 to 777 s each on 16 vCPUs (AMD EPYC, Intel Xeon).", "HSE06 single point, 4 runs (164 atoms): 643 to 810 s each on 16 vCPUs (AMD EPYC)."]}